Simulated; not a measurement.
{"formula": "RaCe2S3", "space_group": "P-3m1", "property": "relaxed structure and formation energy", "method": {"name": "r²SCAN+rVV10", "program": "dft", "known_error": "On compounds with a large volume per atom in our tests, it missed measured formation enthalpies by 0.06 eV per atom and volumes by 1.7% on average."}, "notes": ["A learned potential took the relaxation's first steps, and DFT finished it. No distortion of lower symmetry was looked for, except any that an order of spins or orbitals brings, so the crystal may be unstable against one.", "The values with spin–orbit coupling rest on a further run, with no atom moved and the spins started along c. All the others leave it out.", "The hull is built from a list of measured and predicted phases of these elements, in the same method. Most of those were relaxed by a learned potential and then loosely by DFT, which in a few left the potential's cell as it was.", "The states at the Fermi level are averaged over about 0.1 eV.", "A label such as S1 counts that element's sites, in the structure's order.", "The formation energy is relative to bcc Ra, fcc Ce and orthorhombic S₈.", "Our list of phases has no other structure of this formula, so none was compared.", "Nearly all the compounds of Ra from which the hull is built are copies of like elements' compounds, so a missing competing phase is likelier than usual.", "r²SCAN leaves the 4f electron of trivalent Ce at the Fermi level, which can make an insulator a metal. A partly filled 4f shell has several states in r²SCAN, and a calculation can end in one that is up to 0.1 eV per atom above the lowest.", "Radium has no stable isotope, so this crystal is radioactive.", "r²SCAN+rVV10 can give a metal moments that are too large, or that the real one lacks, and can choose the wrong order.", "The moment on Ce is the spin alone, without the orbital moment, which opposes the spin and is usually larger."], "structure": {"cell": {"a": 4.21, "c": 10.656}, "sites": [["Ra", "1a", 0, 0, 0], ["Ce", "2d", "1/3", "2/3", 0.3504], ["S", "1b", 0, 0, 0.5], ["S", "2d", "1/3", "2/3", 0.8027]], "relaxed_in": "r²SCAN+rVV10", "before_relaxation": {"source": "a guess, made by putting other elements into a known structure and scaling its cell", "space_group": "P-3m1", "cell": {"a": 4.264, "c": 10.654}, "sites": [["Ra", "1a", 0, 0, 0], ["Ce", "2d", "1/3", "2/3", 0.3465], ["S", "1b", 0, 0, 0.5], ["S", "2d", "1/3", "2/3", 0.8113]]}}, "values": {"formation_energy_eV_per_atom": -2.281, "energy_above_hull_meV_per_atom": 46, "cohesive_energy_eV_per_atom": 5.55, "band_gap_eV": 0.0, "states_at_fermi_level_per_eV_per_atom": 0.56, "unenhanced_sommerfeld_coefficient_mJ_per_K2_per_mol_of_atoms": 1.32, "density_g_per_cm3": 6.12, "volume_Å3_per_atom": 27.26, "magnetic_order": "antiferromagnetic", "kind_of_order_is_decided_in_this_method": true, "net_moment_μB_per_formula_unit": 0.0, "formation_energy_with_spin_orbit_eV_per_atom": -2.278, "band_gap_with_spin_orbit_eV": 0.0, "states_at_fermi_level_with_spin_orbit_per_eV_per_atom": 0.57, "dimensions_of_bonding": 3, "is_polar": false, "nearest_neighbours_Å": {"Ce–S": 2.91, "Ra–S": 3.21}, "neighbours": {"Ra": "6 S at 3.21 Å [RaS₆ octahedron, angles 82 to 98°]", "Ce": "6 S (3 at 2.91 and 3 at 2.93 Å) [CeS₆ octahedron]", "S1": "6 Ce at 2.91 Å", "S2": "3 Ce at 2.93 Å and 3 Ra at 3.21 Å"}, "lowest_mixture_of_other_formulas": [{"formula": "CeS", "space_group": "Fm-3m", "share_of_atoms": 0.667, "formation_energy_eV_per_atom": -2.346, "structure_is_from": "the Materials Project"}, {"formula": "RaS", "space_group": "Fm-3m", "share_of_atoms": 0.333, "formation_energy_eV_per_atom": -2.289, "structure_is_by_analogy": true}], "energy_above_that_mixture_meV_per_atom": 46}, "notes_on_the_results": {"notes": ["Through its 6 S, Ra shares edges with 6 Ra and 6 Ce, and corners with 6 Ce. Through its 6 S, Ce shares edges with 3 Ra and 9 Ce, and corners with 3 Ra and 3 Ce (Ce–S–Ce 180°)."]}, "run_times": {"relaxation_and_ground_state": ["The learned potential PET-MAD, first guess at the structure, which DFT may not use (6 atoms): 14 s on 4 vCPUs (AMD EPYC).", "r²SCAN+rVV10 single point, 4 runs (6 atoms): from 15 s (400 k-points, light settings) to 69 s (72 k-points, spin-polarised) on 4 vCPUs, summing to 3.2 min.", "r²SCAN+rVV10 single point, 8 runs (spin-polarised): from 15 s (6 atoms, 576 k-points) to 1.8 min (12 atoms, 288 k-points) on 16 vCPUs, summing to 5.7 min.", "r²SCAN+rVV10 relaxation (6 atoms, 243 k-points, spin-polarised, 7 steps): 90 s on 16 vCPUs (Intel Xeon).", "r²SCAN+rVV10 single point with band energies (12 atoms, 288 k-points, bands at 218 k-points, spin-polarised): 4.8 min on 16 vCPUs (Intel Xeon).", "r²SCAN+rVV10 single point with density of states (12 atoms, 72 k-points, 576-point k-mesh for the density of states, spin-polarised): 1.8 min on 16 vCPUs (Intel Xeon).", "r²SCAN+rVV10+SOC single point with density of states (12 atoms, 72 k-points, 576-point k-mesh for the density of states): 24 min on 16 vCPUs (Intel Xeon).", "Together these used 10 vCPU-hours."]}}